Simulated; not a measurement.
{"formula": "CaNi6Zn6", "space_group": "Immm", "property": "orbital make-up of the electronic states", "method": {"name": "r²SCAN, with Löwdin's projections of the states", "program": "our DFT code", "known_error": "In our tests on 61 crystals, our DFT code and VASP agreed within 0.05 eV on a centre and 1 point on a share nine times in ten, but another choice of orbitals often changes a share by 10 to 60% of itself, and typically moves a centre by 0.1 eV, or by 0.3 for an early metal's d and 0.7 for a metal's p."}, "notes": ["Our DFT code projects the states on free atoms' orbitals, made orthogonal by Löwdin's method, and our own script averages over energy, so counts and shares are approximate.", "A shell's centre is the mean energy of the middle 80% of its filled states, over all its element's atoms, and its marks are the means around their 10% and 90% points. Its count includes its share of the bonds, so a formally empty shell has one too.", "In our tests against measurement (in arXiv:1505.05245 and arXiv:2007.11150), r²SCAN put the d states of Zn and Cd 1.6 to 3.2 eV too high.", "Energies are from the Fermi level, and states are counted down to −12 eV, or −17 for Zn 3d. A shell may have gaps between its marks, so its centre is a mean and needn't be a level. Weight in a distant band can pull a mark far out, and the centre too.", "Densities of states are of both spins, and are converged to about 5%, except beside narrow peaks and in dips. Those at the Fermi level are averaged over about 0.1 eV, so beside a steep edge they take in its tail.", "The rest of the states lies in shells that aren't named, such as most elements' outer s, or in no orbital, as between the atoms. Most metals' empty p shells aren't projected on, so their neighbours' counts and shares take in part of that weight.", "The empty d shell of Ca is projected on for the shares, and not for the counts.", "The d shell of Ca is wide enough to take in part of the neighbours' states, so its weight at the Fermi level can be too high."], "structure": {"cell": {"a": 4.913, "b": 8.21, "c": 8.503}, "sites": [["Ca", "2a", 0, 0, 0], ["Ni", "4h", 0, 0.2637, 0.5], ["Ni", "8k", 0.25, 0.25, 0.25], ["Zn", "4g", 0, 0.3408, 0], ["Zn", "4i", 0, 0, 0.3495], ["Zn", "4j", 0.5, 0, 0.1999]], "relaxed_in": "r²SCAN", "starting_structure": "a calculated one from the Alexandria database"}, "values": {"filled_shells": {"Ni 3d": {"electrons_per_atom": 9.0, "centre_eV": -1.69, "lower_mark_eV": -3.2, "upper_mark_eV": -0.6}, "Zn 3d": {"electrons_per_atom": 10.0, "centre_eV": -7.37, "lower_mark_eV": -7.8, "upper_mark_eV": -6.9}}, "states_at_the_fermi_level_per_eV_per_atom": 0.51, "mean_states_per_eV_per_atom_in_ranges_from_the_fermi_level": {"−1.5 to 0 eV": 1.41, "−0.3 to 0 eV": 0.63, "0 to 0.3 eV": 0.44, "0 to 1.5 eV": 0.41}, "shares_at_the_fermi_level_percent": {"Ni 3d": 59, "Ca 3d": 5, "Zn 3d": 1, "the rest": 35}, "states_at_the_fermi_level_per_eV_per_atom_of_its_element": {"Ca 3d": 0.33, "Ni 3d": 0.65, "Zn 3d": 0.012}}, "ground_state": {"method": "r²SCAN", "program": "our DFT code", "energy_above_hull_meV_per_atom": 39, "magnetic_order": "none"}, "notes_on_the_results": {"notes": ["Within 1.5 eV of the Fermi level the density of states, per eV and atom and averaged over about 0.1 eV, is highest (2.46) at −0.70 eV. It stays above half of that from −2.48 to −0.53 eV, which reaches beyond those 1.5 eV. Within 1.5 eV of the Fermi level it is lowest (0.36) at +0.40 eV."]}, "run_times": {"this_property": ["Our DFT code, r²SCAN single point with density of states, 2 runs (13 atoms, 8×8×8 k-mesh, 16×16×16 k-mesh for the density of states): 65 to 68 s each on 16 vCPUs (AMD EPYC).", "Of these, the runs added for the analysis of the shells (methods run: r²SCAN) used 17 vCPU-minutes.", "Of these, the runs added for the analysis of the Fermi level (methods run: r²SCAN) used 18 vCPU-minutes.", "A calculation may also rest on runs that weren't added for it."]}}